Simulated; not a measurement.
{"formula": "C24H22O4", "space_group": "P-1", "property": "Bader charges", "method": {"name": "r²SCAN+rVV10, with Bader's analysis of the density", "program": "our DFT code", "known_error": "In our tests on over 100 crystals, our DFT code's and VASP's mean charges of an element differed by 0.01 e in the median, and by about 0.3 e at most, in perchlorates, where our DFT code's match a calculation with all the electrons."}, "notes": ["Sites are numbered by element in the order of the structure's list, and are given only where an element's atoms differ by 0.05 e or more.", "A Bader charge is not an oxidation state: in a salt it's usually smaller, and in an alloy it also counts how the atoms share the space.", "Our own script averages the atoms' charges, and gives any maximum of the density on a bond between two like atoms of a non-metal or metalloid to those atoms.", "The remaining notes are on the crystal's structure and ground state.", "In a crystal of molecules, the gap in r²SCAN+rVV10 was typically 35 to 45% narrower than by G₀W₀ in our tests."], "structure": {"cell": {"a": 8.063, "b": 8.08, "c": 8.278, "alpha": 116.36, "beta": 106.44, "gamma": 99.76}, "sites": [["C", "2i", 0.0107, 0.0218, 0.2342], ["C", "2i", 0.0571, 0.3258, 0.8359], ["C", "2i", 0.0569, 0.885, 0.2814], ["C", "2i", 0.1126, 0.2214, 0.3555], ["C", "2i", 0.2128, 0.9535, 0.4532], ["C", "2i", 0.2305, 0.3964, 1.0128], ["C", "2i", 0.2642, 0.2869, 0.5298], ["C", "2i", 0.3173, 0.6248, 0.6311], ["C", "2i", 0.3159, 0.1504, 0.5753], ["C", "2i", 0.3564, 0.8557, 0.9746], ["C", "2i", 0.4133, 0.8188, 0.8215], ["C", "2i", 0.4426, 0.0356, 0.1515], ["H", "2i", 0.1086, 0.0259, 0.8978], ["H", "2i", 0.0726, 0.3233, 0.3145], ["H", "2i", 0.1681, 0.588, 0.5822], ["H", "2i", 0.2097, 0.3406, 0.1063], ["H", "2i", 0.2491, 0.8481, 0.4902], ["H", "2i", 0.2427, 0.7429, 0.9528], ["H", "2i", 0.2825, 0.5561, 0.0991], ["H", "2i", 0.3347, 0.3449, 0.9649], ["H", "2i", 0.3552, 0.6256, 0.5143], ["H", "2i", 0.3973, 0.0629, 0.2697], ["H", "2i", 0.4352, 0.2031, 0.7092], ["O", "2i", 0.014, 0.4396, 0.7853], ["O", "2i", 0.3688, 0.4768, 0.6641]], "relaxed_in": "r²SCAN+rVV10", "starting_structure": "a measured one from the Crystallography Open Database"}, "values": {"mean_charges_e": {"C": 0.14, "H": 0.06, "O": -1.18}, "charges_of_unlike_sites_e": {"C1": -0.04, "C2": 1.0, "C3": -0.03, "C4": -0.03, "C5": -0.03, "C6": -0.04, "C7": 0.53, "C8": 0.46, "C9": -0.02, "C10": -0.06, "C11": -0.01, "C12": -0.05, "H1": 0.07, "H2": 0.08, "H3": 0.06, "H4": 0.04, "H5": 0.07, "H6": 0.1, "H7": 0.04, "H8": 0.06, "H9": 0.04, "H10": 0.06, "H11": 0.06, "O1": -1.21, "O2": -1.14}, "mean_basin_volumes_Å3": {"C": 9.9, "H": 6.2, "O": 15.4}}, "ground_state": {"method": "r²SCAN+rVV10", "program": "our DFT code", "energy_above_hull_meV_per_atom": 185, "magnetic_order": "none"}, "run_times": {"this_property": ["Our DFT code, r²SCAN+rVV10 single point with Bader charges (50 atoms, 120 k-points): 40 s on 16 vCPUs (AMD EPYC)."]}}